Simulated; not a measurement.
{"formula": "Zn3Co3(AsO4)4", "space_group": "P2_1/c", "property": "band gap", "method": {"name": "HSE06, without phonons or spin–orbit coupling", "program": "dft", "known_error": "In our tests on 44 magnetic insulators of 3d metals, HSE06 missed the measured gap, mostly an edge of absorption, by 0.7 eV on average, and was usually too wide."}, "notes": ["Whether the gap is direct is judged in the zone of the magnetic cell, which is twice as large as the crystal's primitive cell and folds its bands.", "Excitations within a partly filled d shell can absorb light far below this gap.", "The remaining notes are on the crystal's structure and ground state.", "r²SCAN+U can choose the wrong magnetic order, or give one to a crystal that really has none."], "structure": {"cell": {"a": 8.401, "b": 5.209, "c": 15.549, "beta": 109.73}, "sites": [["Zn", "2a", 0, 0, 0], ["Zn", "4e", 0.2755, 0.0784, 0.2741], ["Co", "2d", 0.5, 0, 0.5], ["Co", "4e", 0.2246, 0.534, 0.3795], ["As", "4e", 0.0376, -0.0058, 0.6454], ["As", "4e", 0.4189, 0.53, 0.6062], ["O", "4e", 0.0066, 0.6737, 0.6256], ["O", "4e", 0.0934, 0.1712, 0.5715], ["O", "4e", 0.1487, 0.598, 0.8436], ["O", "4e", 0.1895, 0.0632, 0.7483], ["O", "4e", 0.2503, 0.5932, 0.5124], ["O", "4e", 0.3887, 0.5855, 0.704], ["O", "4e", 0.426, 0.2498, 0.8967], ["O", "4e", 0.4755, 0.7599, 0.9024]], "relaxed_in": "r²SCAN+U (U = 2.3 eV on Co)", "starting_structure": "a calculated one from the Materials Project"}, "values": {"band_gap_eV": 3.72, "gap_type": "direct", "least_direct_gap_eV": 3.72, "sizes_of_the_largest_moments_within_atomic_spheres_μB": {"Co": 2.61}}, "ground_state": {"method": "r²SCAN+U", "program": "dft", "energy_above_hull_meV_per_atom": 37, "band_gap_eV": 2.76, "magnetic_order": "antiferromagnetic"}, "run_times": {"this_property": ["HSE06 single point with band energies (104 atoms, 4 k-points, bands at 1 k-point, spin-polarised): 7.4 min on 32 vCPUs (Intel Xeon)."]}}